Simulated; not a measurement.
{"material": "rutile TiO₂ with 1 Sr for Ti and 2 interstitial H in 8 formula units, in the lowest arrangement found, stress-free", "wanted": "its permittivity, soft modes and gap, as a capacitor's dielectric", "series": ["rutile TiO₂ with 1 Sr for Ti in 8 formula units, made neutral, in the lowest arrangement found, stress-free: what makes it neutral changes", "rutile TiO₂ with 1 M for Ti and 2 interstitial H in 8 formula units, in the lowest arrangement found, stress-free: M changes", "rutile TiO₂ with n times 1 Sr for Ti and 2 interstitial H, in the lowest arrangement found, stress-free: the share changes"], "method": "Plane-wave PAW DFT in VASP 6.6.1 (a patched build, r10 and r13), at 0 K and without spin, in a neutral periodic cell, Ti₇SrH₂O₁₆. It has a cutoff of 600 eV, mostly the GW potentials, a correction for Pulay stress, and 16 k-points, moved a quarter of a step off Γ. The learned potential PET-MAD relaxed all 79 distinct arrangements of the added and missing atoms. It then searched for distortions from 222 shaken starts, and PBEsol relaxed its lowest 4 minima and went on from the lowest. The arrangements had two searches, of which the second and longer favoured symmetric ones, and replaced the first only if PBEsol put it 3 meV per formula unit lower. Each functional relaxed the atoms and the lattice itself, and went on downhill wherever a vibration at Γ was unstable, alone or with a strain, whose stiffness was taken from the learned potential. So only distortions with this cell's period were tried. Since the functionals then had different forms of the rutile cell, PBEsol relaxed another functional's form too. That gave no minimum of this phase over 0.5 meV per formula unit below the one that each functional already had, which may be such a form itself. Force constants are by central differences: along all 75 directions in PBEsol, and along the soft and polar ones (17 in r²SCAN+rVV10 and 35 in the LDA) in the others, with PBEsol's between the rest. Optical permittivities and Born charges are by perturbation theory, which VASP doesn't have for meta-GGAs. So each permittivity that is labelled r²SCAN+rVV10 has that functional's structure and forces, but PBEsol's optical part and Born charges on that structure. For fields of 1 MV/cm, the atoms are relaxed at fixed strain under the field's forces on their zero-field Born charges, with the symmetry that the field leaves. Gaps are on a finer mesh through Γ. A hybrid's is for the r²SCAN+rVV10 structure, as PBEsol's gap there plus the hybrid's change from it on a coarse mesh. The dielectric-dependent hybrid is PBE0 with its share of exact exchange set to 1 over PBEsol's mean optical permittivity there.", "definitions": "Permittivities are relative and at fixed strain, for one domain with classical ions at 0 K, and have no part from moving walls, hopping defects or carriers. a, b and c are the conventional axes of the ideal rutile structure, as this cell deforms them. Where it shears them, values along a, b and c are along the three perpendicular directions that lie nearest to them. A mean is a third of the trace. A numerical range is for every force constant being 0.1 eV/Å² stiffer or softer, and a permittivity is given as over a value where a direction that carries a dipole is too flat to resolve. The permittivity between two fields is the change in electric displacement over the change in field, each applied to the relaxed cell. An axis's soft mode is the lowest transverse vibration that gives at least a tenth of the ions' permittivity along it, or else the one that gives most. Where several give about a tenth, a slight change in the forces can change which that is. A negative frequency is an imaginary one. A polar distortion is one that allows a polarisation which the ions on their ideal sites wouldn't, and may be only a dopant's off-centring. Shifts are from the nearest ideal sites, less the anions' mean shift. Their polarisation has no part from the electrons, and includes that of the atoms that move around a dopant or vacancy, which isn't ferroelectricity. Space groups hold within 0.012 Å, and coordinations are Hoppe's effective ones. A cell's framework is the bonds of the cations on Ti's sites, up to 1.3 times each one's mean length. The cell counts as its phase while it keeps most of the ideal framework's bonds, gains few others, and keeps roughly its shape, so it may be tilted, distorted, or rebuilt around a dopant.", "known_errors": ["Against measurements, where the first method is judged by marks that were set beforehand. In these checks alone, a cell with any polar distortion counts as having a 1/ε of 0, since none of the measured crystals is ferroelectric.", "1/ε of rutile, anatase, SnO₂ and GeO₂ at room temperature, in r²SCAN+rVV10, PBEsol and the LDA: 7 values are off by a mean 27%, 31% and 21%, or with signs −23%, −31% and −19% (mark 20%). That misses.", "1/ε of rutile, titanates and BaZrO₃ under 50 K, in r²SCAN+rVV10, PBEsol and the LDA: 6 values are off by a mean 32%, 49% and 31%, or with signs −27%, −49% and −2.7% (mark 20%). That misses.", "1/ε between undoped oxides or their axes, in r²SCAN+rVV10, PBEsol and the LDA: 20 changes are off by 23%, 24% and 26% of their mean size (mark 50%); the sign is right in 20, 20 and 20 of 20 (mark 80%). That passes. Scored again afterwards, with each polar cell's own permittivity: 20 changes are off by 24%, 26% and 26% of their mean size; the sign is right in 20, 19 and 20 of 20.", "1/ε with doping or alloying, in rutile, perovskites and MgO, where Al in rutile has only a sign, in r²SCAN+rVV10, PBEsol and the LDA: 7 changes are off by 132%, 122% and 136% of their mean size (mark 50%); the sign is right in 8, 5 and 7 of 10 (mark 80%). That misses. Scored again afterwards, with each polar cell's own permittivity: 7 changes are off by 62%, 72% and 63% of their mean size; the sign is right in 8, 6 and 7 of 10.", "SrTiO₃'s permittivity between ±1 MV/cm at room temperature, from a fit that is probably extrapolated, and which of two directions in rutile a field lowers more, in r²SCAN+rVV10, PBEsol and the LDA: 1 value is off by 39%, 54% and 17%, or with signs 39%, 54% and 17% (mark 30%); the sign is right in 1, 1 and 1 of 1 (mark 100%). That misses.", "Undoped oxides' soft modes at room temperature, in r²SCAN+rVV10, PBEsol and the LDA: 11 values are off by a mean 17%, 27% and 15%, or with signs −14%, −27% and −9% (mark 15%). That misses.", "Undoped oxides' lattice constants at room temperature, in r²SCAN+rVV10, PBEsol and the LDA: 12 values are off by a mean 0.2%, 0.3% and 1.2%, or with signs −0.2%, −0.3% and −1.2% (mark 0.5%). That passes.", "Undoped oxides' optical permittivity, which for the first method is PBEsol's on its structure, in r²SCAN+rVV10, PBEsol and the LDA: 7 values are off by a mean 15%, 16% and 15%, or with signs 15%, 16% and 15% (mark 10%). That misses.", "Undoped oxides' gaps, mostly optical ones, in HSE06, the dielectric-dependent hybrid, r²SCAN+rVV10, PBEsol and the LDA: 18 values are off by a mean 8%, 6%, 29%, 42% and 40%, or with signs −2.6%, 3.0%, −29%, −42% and −40% (mark 10%); 11 changes are off by 38%, 20%, 38%, 48% and 43% of their mean size (mark 50%); the sign is right in 10, 11, 10, 9 and 10 of 11 (mark 80%). That passes.", "Undoped rutile TiO₂ is much too soft here. Its permittivity in r²SCAN+rVV10 is about 270 along a and 440 along c, against a measured 90 and 167 at room temperature, and 115 and 251 at 4 K (Samara and Peercy). So it probably turns polar too readily with strain or dopants. In PBEsol even the stress-free crystal distorts, by its vibration at (½, ½, ¼), which the real one doesn't.", "A ferroelectric cell's permittivity is that of one frozen domain. So a dopant or strain that makes it more polar can lower it here, and yet raise it at room temperature, by bringing the Curie point nearer. No such permittivity has a check against measurements.", "A finer k-mesh moved a soft mode's force constant by up to 0.1 eV/Å² in rutile, anatase and SrTiO₃, which is about 3% of a permittivity of 100, and 30% of one of 1,000. Equivalent axes can differ by as much. Four cases were repeated whole on finer meshes, which moved their gaps by under 1%.", "In the first 63 repeats in Quantum ESPRESSO, with other potentials, PBEsol's 1/ε differed by a median 3%. Soft crystals differed more: KTaO₃'s permittivity was about 330 here and 2,500 there, and BaO's 109 and 75.", "A doped cell is one arrangement, and not an average over them. So the arrangement, and the cell's shape, can decide the sign of a change, and of a trend with the share.", "The learned potential slightly favours polar forms. Of the first 135 cells that were searched again from another seed, two ended lower, by 1 and 4 meV per formula unit. "], "doubts": ["Some of these results are doubtful; see the notes after them."], "static_permittivity_along_a_b_c": {"r²SCAN+rVV10": [46.1, 42.8, 35.5], "PBEsol": [42.7, 39.5, 36.3], "LDA": [55.5, 44.2, 44.7]}, "mean_static_permittivity": {"r²SCAN+rVV10": 41.5, "PBEsol": 39.5, "LDA": 48.1}, "principal_static_permittivities": {"r²SCAN+rVV10": [15.9, 35.5, 73.0], "PBEsol": [15.4, 36.3, 66.8], "LDA": [25.2, 44.7, 74.5]}, "optical_permittivity_along_a_b_c": {"PBEsol on the r²SCAN+rVV10 structure": [5.73, 5.49, 6.07], "PBEsol": [5.61, 5.41, 5.98], "LDA": [6.24, 5.87, 6.41]}, "along each form's most polarisable axis (a in r²SCAN+rVV10 and PBEsol, by PBEsol's values; a in the LDA, by r²SCAN+rVV10's values)": {"static_permittivity's_numerical_range": {"r²SCAN+rVV10": [43.0, 53.0], "PBEsol": [40.7, 46.1], "LDA": [53.9, 57.3]}, "permittivity_between_fields_of_±1_MV_per_cm": {"r²SCAN+rVV10": 45.9, "PBEsol": 42.6, "LDA": 55.1}, "polarisation_gained_in_each_field_uC_per_cm2": {"r²SCAN+rVV10": [4.11, 3.85], "PBEsol": [3.8, 3.57], "LDA": [4.84, 4.73]}, "energy_stored_in_each_field_J_per_cm3": {"r²SCAN+rVV10": [2.07, 1.91], "PBEsol": [1.91, 1.76], "LDA": [2.42, 2.34]}}, "soft_mode_along_a_b_c_per_cm": {"r²SCAN+rVV10": [48, 48, 160], "PBEsol": [90, 61, 223], "LDA": [214, 204, 84]}, "its_share_of_the_ions'_permittivity": {"r²SCAN+rVV10": [0.15, 0.24, 0.11], "PBEsol": [0.11, 0.16, 0.14], "LDA": [0.47, 0.24, 0.1]}, "the_cell's_lowest_and_highest_optical_vibration_per_cm": {"PBEsol": [61, 3504]}, "gap_eV": {"r²SCAN+rVV10": 2.98, "PBEsol": 2.64, "LDA": 2.43, "HSE06": 4.19, "dielectric-dependent hybrid": 4.2}, "dielectric-dependent_hybrid's_share_of_exact_exchange": 0.174, "space_group": {"r²SCAN+rVV10": "Cm, whose arrangement is itself polar", "PBEsol": "Cm, whose arrangement is itself polar", "LDA": "Cm, whose arrangement is itself polar"}, "a_b_c_A": {"r²SCAN+rVV10": [5.03, 4.806, 3.007], "PBEsol": [5.07, 4.867, 2.982], "LDA": [4.903, 4.593, 3.009]}, "angles_deg": {"r²SCAN+rVV10": [90.0, 90.0, 98.7], "PBEsol": [90.0, 90.0, 100.0], "LDA": [90.0, 90.0, 95.4]}, "volume_per_formula_unit_A3": {"r²SCAN+rVV10": 35.93, "PBEsol": 36.23, "LDA": 33.73}, "mean_polar_shift_of_Ti_along_a_b_c_A": {"r²SCAN+rVV10": [-0.013, 0.002, 0.0], "PBEsol": [-0.024, 0.007, 0.0], "LDA": [0.018, -0.025, 0.0]}, "polarisation_of_the_ions'_shifts_by_formal_charges_uC_per_cm2": {"r²SCAN+rVV10": 3.3, "PBEsol": 4.5, "LDA": 7.7}, "what_explains_them_in_r²SCAN+rVV10": {"by_element": {"Ti": {"mean_bond_A": 1.923, "shortest_bond_A": 1.807, "coordination": 5.2, "largest_shift_A": 0.53, "mean_PBEsol_born_charge_along_a_b_c_e": [5.59, 5.24, 6.11]}, "Sr": {"mean_bond_A": 2.403, "shortest_bond_A": 2.335, "coordination": 5.7, "largest_shift_A": 0.42, "mean_PBEsol_born_charge_along_a_b_c_e": [2.72, 2.52, 2.91]}, "O": {"largest_shift_A": 0.47, "mean_PBEsol_born_charge_along_a_b_c_e": [-2.67, -2.53, -2.9]}, "H": {"mean_bond_A": 0.97, "shortest_bond_A": 0.97, "coordination": 1.0, "largest_shift_A": 0.26, "mean_PBEsol_born_charge_along_a_b_c_e": [0.44, 0.63, 0.31]}}, "framework's_bonds": {"ideal": 48, "lost": 3, "new": 1}, "valence_edge": {"over_the_mean_potential_at_the_oxygen_cores_eV": 122.36, "elements'_shares": {"O": 0.98}}, "conduction_edge": {"over_the_mean_potential_at_the_oxygen_cores_eV": 125.34, "elements'_shares": {"Ti": 0.96}}}, "changes": {"from": "rutile TiO₂, stress-free", "1000 over the mean static permittivity": {"r²SCAN+rVV10": 21.0, "PBEsol": 23.2, "LDA": 16.7, "methods_agree_on_the_sign": "yes"}, "the permittivity between fields of ±1 MV/cm along the most polarisable axis": {"r²SCAN+rVV10": -258.1, "PBEsol": -372.4, "LDA": -216.9, "methods_agree_on_the_sign": "yes"}, "the gap, in eV": {"r²SCAN+rVV10": 0.77, "PBEsol": 0.77, "LDA": 0.59, "HSE06": 0.79, "dielectric-dependent hybrid": 1.2, "methods_agree_on_the_sign": "yes"}}, "r²SCAN+rVV10_structure": {"cell_A": [[4.642, 4.417, 0.0], [5.391, -5.165, 0.0], [-5.016, 0.374, -6.015]], "fractional_positions": {"Ti": "0.3708 0.9441 0.7500; 0.1385 0.5685 0.2698; 0.2477 0.2426 0.4947; 0.6187 0.0487 0.2302; 0.9876 0.0172 0.9800; 0.7576 0.7872 0.5200; 0.5030 0.4979 0.0053", "Sr": "0.8622 0.4288 0.7500", "O": "0.3719 0.1861 0.7500; 0.3822 0.5153 0.7500; 0.0658 0.7669 0.5128; 0.4501 0.7651 0.5138; 0.1226 0.3199 0.2629; 0.1178 0.9282 0.2174; 0.2427 0.5139 0.0644; 0.8680 0.0693 0.7500; 0.8879 0.7398 0.7500; 0.5068 0.1933 0.4346; 0.9283 0.1995 0.4356; 0.6504 0.4608 0.2826; 0.3031 0.0041 0.9872; 0.6863 0.0013 0.9862; 0.6097 0.8069 0.2371; 0.8222 0.5087 0.0654", "H": "0.2532 0.8691 0.2082; 0.7950 0.4108 0.2918"}}, "notes_on_the_results": {"doubts": ["The rutile cell ends in another form in PBEsol than in the LDA, so their values are for different structures, in which some distances differ by about 0.6 Å or more, even at one volume.", "The rutile cell is partly rebuilt, since in r²SCAN+rVV10 and PBEsol its framework has 1 bond that the ideal phase lacks.", "The functionals differ more than twofold on the polarisation of its ions' shifts, so their static permittivities are for different states."]}, "run_times": ["a search with the learned potential PET-MAD, 2 runs (26 atoms): 169 to 205 s each on 16 vCPUs (AMD EPYC, Intel Xeon).", "a search with the learned potential PET-MAD, 2 runs (26 atoms): 272 to 275 s each on 32 vCPUs (AMD EPYC).", "PBEsol relaxation in VASP, 14 runs (26 atoms): 172 to 1,281 s each on 16 vCPUs (AMD EPYC, Intel Xeon).", "PBEsol forces on displaced atoms in VASP, 13 runs (26 atoms): 786 to 1,383 s each on 16 vCPUs (AMD EPYC, Intel Xeon).", "r²SCAN+rVV10 relaxation in VASP, 3 runs (26 atoms): 948 to 1,308 s each on 16 vCPUs (AMD EPYC, Intel Xeon).", "PBEsol permittivity and Born charges by perturbation theory in VASP, 3 runs (26 atoms): 790 to 1,291 s each on 16 vCPUs (AMD EPYC).", "r²SCAN+rVV10 forces on displaced atoms in VASP, 12 runs (26 atoms): 518 to 1,266 s each on 16 vCPUs (AMD EPYC, Intel Xeon).", "LDA relaxation in VASP, 4 runs (26 atoms): 196 to 1,240 s each on 16 vCPUs (AMD EPYC).", "LDA forces on displaced atoms in VASP, 10 runs (26 atoms): 94 to 1,084 s each on 16 vCPUs (AMD EPYC, Intel Xeon).", "r²SCAN+rVV10 relaxation under constant forces in VASP, 5 runs (26 atoms): 819 to 2,207 s each on 16 vCPUs (AMD EPYC, Intel Xeon).", "r²SCAN+rVV10 levels on a fine mesh in VASP (26 atoms): 601 s on 16 vCPUs (AMD EPYC).", "PBEsol relaxation under constant forces in VASP, 2 runs (26 atoms): 240 to 480 s each on 16 vCPUs (AMD EPYC, Intel Xeon).", "PBEsol levels on a fine mesh in VASP, 3 runs (26 atoms): 332 to 393 s each on 16 vCPUs (AMD EPYC).", "LDA permittivity and Born charges by perturbation theory in VASP (26 atoms): 2,421 s on 16 vCPUs (AMD EPYC).", "LDA relaxation under constant forces in VASP, 2 runs (26 atoms): 285 to 667 s each on 16 vCPUs (AMD EPYC).", "LDA levels on a fine mesh in VASP (26 atoms): 206 s on 16 vCPUs (AMD EPYC).", "HSE06 single point in VASP, 2 runs (26 atoms): 558 to 706 s each on 32 vCPUs (AMD EPYC, Intel Xeon).", "dielectric-dependent hybrid single point in VASP (26 atoms): 756 s on 32 vCPUs (AMD EPYC)."]}